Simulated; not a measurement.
{"material": "amorphous SiO₂/largely crystalline HfO₂ with an oxide layer of 75% In and 25% V", "family": "dipole layers between amorphous silica and largely crystalline hafnia", "design": {"dopant": "In", "codopant": "V", "share": 25}, "added_cations_1e14_per_cm2": {"In": 5.44, "V": 1.81}, "method": "Learned potentials made this structure. NEP89 quenched the two films, and PET-MAD relaxed them, and then, with every mass set to 25 u, melted the middle of the stack at 5000 K, held it at 3200 K for 4.5 ps, cooled it to 1400 K in 9 ps and then to 100 K, and relaxed it. r²SCAN at 500 eV (PAW, Γ point, dipole correction) then relaxed it for up to 12 steps, towards 0.12 eV/Å. Atoms tagged 0 stayed where the potentials put them, and those tagged 2 moved as one body. The undoped stacks' and crystalline oxides' values were calculated beforehand in the DFT code, with the same PAW files. A threshold shift is the vacuum step of a blank, which is the same stack with a layer of HfO₂, less this stack's.", "check_against_measurements": "This method missed its check: for six elements, differences between mean shifts were 0.32 V off, where 0.25 was allowed and predicting no change gives 0.44. That supports a large change's direction, and not its size. The other quantities are unchecked. No measured shift was compared for In. No measured shift was compared for V.", "limits": "There is no silicon channel, gate metal or fixed charge, and the layer was put at the interface by hand. The potentials have no explicit long-range electrostatics. PET-MAD's energies favour large dipoles more than r²SCAN's do, so it probably exaggerates differences between layers. The slab's free faces can set its gap. The melt's height is fixed by an assumed volume for each oxide, which the added thickness mostly repeats.", "note": "This is one small glass. Its step scatters from glass to glass by 0.6 to 1.2 V, depending on the layer, so only the mean of many is a prediction. A state's shares are as the DFT code divides it among the atoms, and another division would give other shares.", "zero_of_the_shifts": "The blank only adds HfO₂ to HfO₂, which should shift nothing, yet its vacuum step lies 0.26 ± 0.05 V from that of the stack with no layer, for an unknown cause. So the zero of these shifts is unsure by about that much, and those from the blank were mostly more negative than the measured ones. This layer's mean shift is negative from the blank and positive from the stack with no layer, so the calculation doesn't show which way it moves a threshold.", "threshold_shift_of_all_cells_V": {"mean": -0.093, "standard_error": 0.066, "cells": 123, "mean_from_the_stack_with_no_layer": 0.174}, "r2SCAN": {"vacuum_step_hafnia_less_silica_eV": 0.027, "slab_gap_eV": 2.079, "highest_filled_state_shares": {"O": 0.95, "Si": 0.0, "Hf": 0.05, "In": 0.0, "V": 0.0}, "lowest_empty_state_shares": {"O": 0.29, "Si": 0.0, "Hf": 0.02, "In": 0.01, "V": 0.67}, "threshold_shift_V": -1.172, "largest_force_left_eV_per_angstrom": 0.067, "dopants": {"In": {"effective_coordination_number": 4.48, "oxygen_bond_angstrom": 2.097, "share_of_its_oxygens_on_Si": 0.52, "share_of_its_oxygens_on_Hf": 0.43}, "V": {"effective_coordination_number": 3.94, "oxygen_bond_angstrom": 1.71, "share_of_its_oxygens_on_Si": 0.0, "share_of_its_oxygens_on_Hf": 0.62}}, "Si_O_Si_bridges": 43, "oxygens_on_one_Si": 10, "O_O_bonds": 0}, "structure_from_the_learned_potentials": {"cell_angstrom": [10.5, 10.5, 29.0], "elements": "O O O O O O O O O Si O O Si Si O Si Si Si O O O O O O O Si O O O O O Si O O O O O O O O O O Si Si Si O Si O O O Si O O O Si Si O O Si Si Si O Si O Si Si O O Si O Si Si O Hf O O Hf Hf Hf O O Hf Hf O O O O Hf O O O O Hf Hf Hf Hf Hf O O O O Hf Hf O O O Hf O Hf O O O Hf Hf O O Hf O O Hf O Hf O O O Hf Hf O O O O O O Hf O O O O O O O O O O O O O O O In O O O In In O In O O O V O In V O In", "tags": "0110111011010100010100100010011100100001110011011111110100010000010011112111221212211112112211111122211222221222112122222212122111112212221211111111111111111111111111", "positions_angstrom": [[2.528, 2.356, 7.661], [3.098, 8.319, 10.649], [9.381, 0.392, 10.532], [9.384, 2.866, 5.388], [2.709, 2.193, 12.192], [1.011, 4.164, 11.495], [5.503, 8.412, 17.733], [5.701, 1.542, 8.047], [4.302, 1.824, 10.172], [1.801, 7.933, 9.796], [9.777, 0.232, 5.658], [1.132, 6.642, 10.544], [1.121, 2.605, 8.435], [9.352, 0.808, 12.111], [4.651, 5.591, 5.119], [5.046, 5.304, 8.273], [5.757, 1.38, 6.434], [9.773, 9.529, 9.714], [10.267, 6.33, 7.474], [7.136, 4.142, 12.354], [6.161, 8.542, 7.776], [0.676, 4.146, 8.279], [4.557, 8.095, 12.854], [8.3, 8.687, 6.107], [2.06, 7.514, 8.259], [2.782, 2.344, 6.043], [4.111, 10.417, 12.013], [6.246, 7.569, 5.333], [6.214, 5.723, 7.241], [9.171, 8.31, 10.588], [5.614, 8.787, 10.411], [0.162, 5.439, 11.012], [2.756, 3.814, 5.355], [6.211, 10.37, 5.959], [6.872, 2.334, 10.311], [10.495, 1.789, 7.594], [9.468, 9.701, 8.113], [2.093, 6.323, 5.95], [4.251, 1.66, 5.821], [7.198, 6.769, 9.624], [1.259, 2.107, 9.951], [5.428, 7.726, 15.13], [6.706, 8.83, 6.279], [8.045, 3.649, 5.975], [4.352, 8.921, 11.405], [5.403, 2.186, 12.526], [3.29, 5.213, 5.937], [6.185, 5.855, 16.917], [0.136, 1.788, 12.336], [4.727, 6.665, 9.101], [4.117, 1.539, 11.748], [5.426, 4.031, 9.167], [8.026, 1.651, 12.508], [0.899, 9.274, 9.844], [1.117, 7.121, 6.988], [6.886, 2.601, 11.907], [1.428, 1.684, 5.394], [7.371, 4.934, 5.147], [9.78, 4.975, 8.24], [1.274, 2.558, 11.504], [6.162, 5.963, 5.636], [6.855, 2.518, 5.998], [9.676, 9.382, 6.542], [8.59, 4.231, 7.415], [10.389, 1.69, 5.962], [5.987, 7.724, 9.192], [3.717, 4.89, 7.468], [0.492, 8.458, 6.297], [5.588, 7.009, 13.636], [9.494, 5.118, 9.855], [5.563, 2.434, 9.357], [6.185, 7.456, 16.65], [3.553, 9.2, 23.881], [3.375, 4.184, 18.615], [5.265, 3.67, 18.409], [8.391, 4.297, 15.316], [1.804, 2.799, 23.451], [1.804, 8.048, 23.449], [1.773, 1.328, 16.485], [7.056, 6.759, 23.817], [3.477, 2.782, 20.05], [3.553, 5.384, 22.35], [5.304, 8.047, 23.449], [0.484, 7.991, 18.986], [7.116, 2.949, 20.021], [5.27, 0.824, 17.943], [2.107, 2.756, 17.93], [0.057, 0.134, 22.35], [3.542, 8.2, 19.79], [0.155, 2.132, 15.779], [0.052, 3.95, 23.874], [5.303, 9.514, 22.061], [1.743, 1.622, 19.721], [5.378, 1.947, 19.818], [5.057, 9.392, 19.463], [8.786, 2.313, 16.323], [7.09, 4.655, 18.51], [8.525, 3.372, 18.029], [0.055, 6.76, 23.817], [3.555, 1.51, 23.823], [1.804, 4.263, 22.059], [10.055, 9.713, 18.494], [1.005, 8.345, 15.229], [8.806, 9.518, 22.057], [1.806, 1.537, 21.869], [8.807, 6.789, 21.863], [8.804, 2.797, 23.444], [0.055, 9.201, 23.875], [8.975, 2.064, 19.722], [7.051, 3.948, 23.87], [5.301, 1.535, 21.863], [7.055, 1.508, 23.814], [9.078, 6.873, 19.694], [1.99, 6.986, 19.86], [5.304, 6.786, 21.866], [3.708, 1.876, 15.939], [5.302, 2.798, 23.444], [8.803, 4.266, 22.056], [8.81, 1.538, 21.861], [0.053, 5.383, 22.349], [1.806, 6.785, 21.866], [7.054, 0.132, 22.348], [9.044, 0.975, 18.005], [3.554, 3.951, 23.877], [10.25, 9.399, 16.427], [7.053, 5.383, 22.349], [3.554, 0.133, 22.355], [10.473, 0.328, 20.219], [2.184, 10.12, 15.333], [8.507, 8.698, 19.178], [3.343, 5.426, 20.181], [3.765, 0.308, 20.137], [1.807, 9.512, 22.057], [8.805, 8.05, 23.445], [6.573, 0.185, 20.171], [3.554, 6.758, 23.821], [0.054, 1.509, 23.821], [5.302, 4.265, 22.055], [2.876, 7.585, 15.888], [7.054, 9.199, 23.874], [1.476, 0.285, 18.134], [0.219, 2.878, 19.863], [7.323, 5.734, 20.12], [0.177, 5.797, 20.297], [5.377, 0.01, 15.203], [6.284, 2.726, 15.901], [2.105, 5.875, 18.071], [3.304, 4.705, 16.171], [9.698, 5.996, 12.19], [9.047, 6.184, 15.916], [7.689, 7.888, 16.218], [9.379, 10.025, 13.101], [5.043, 5.515, 13.779], [8.528, 9.484, 15.123], [10.108, 8.119, 12.44], [9.59, 7.727, 14.494], [3.88, 9.216, 14.691], [7.048, 7.104, 13.011], [8.734, 5.962, 17.942], [0.734, 6.167, 15.701], [2.328, 5.994, 16.391], [7.907, 0.817, 15.458], [6.459, 4.313, 14.587], [5.261, 1.346, 16.263], [1.456, 8.356, 13.344], [7.736, 5.993, 11.386]]}, "structure_after_r2SCAN": {"cell_angstrom": [10.5, 10.5, 29.0], "elements": "O O O O O O O O O Si O O Si Si O Si Si Si O O O O O O O Si O O O O O Si O O O O O O O O O O Si Si Si O Si O O O Si O O O Si Si O O Si Si Si O Si O Si Si O O Si O Si Si O Hf O O Hf Hf Hf O O Hf Hf O O O O Hf O O O O Hf Hf Hf Hf Hf O O O O Hf Hf O O O Hf O Hf O O O Hf Hf O O Hf O O Hf O Hf O O O Hf Hf O O O O O O Hf O O O O O O O O O O O O O O O In O O O In In O In O O O V O In V O In", "tags": "0110111011010100010100100010011100100001110011011111110100010000010011112111221212211112112211111122211222221222112122222212122111112212221211111111111111111111111111", "positions_angstrom": [[2.528, 2.356, 7.661], [3.122, 8.392, 10.591], [9.392, 0.47, 10.479], [9.384, 2.866, 5.388], [2.721, 2.285, 12.19], [1.026, 4.221, 11.468], [5.698, 8.6, 17.656], [5.701, 1.542, 8.047], [4.28, 1.89, 10.146], [1.807, 7.98, 9.789], [9.777, 0.232, 5.658], [1.148, 6.689, 10.534], [1.121, 2.605, 8.435], [9.339, 0.914, 12.054], [4.651, 5.591, 5.119], [5.046, 5.304, 8.273], [5.757, 1.38, 6.434], [9.778, 9.584, 9.703], [10.267, 6.33, 7.474], [7.133, 4.256, 12.278], [6.161, 8.542, 7.776], [0.676, 4.146, 8.279], [4.619, 8.242, 12.801], [8.3, 8.687, 6.107], [2.06, 7.514, 8.259], [2.782, 2.344, 6.043], [4.118, 10.511, 11.973], [6.246, 7.569, 5.333], [6.214, 5.723, 7.241], [9.142, 8.37, 10.541], [5.615, 8.855, 10.358], [0.171, 5.498, 11.009], [2.756, 3.814, 5.355], [6.211, 10.37, 5.959], [6.869, 2.347, 10.303], [10.495, 1.789, 7.594], [9.468, 9.701, 8.113], [2.093, 6.323, 5.95], [4.251, 1.66, 5.821], [7.211, 6.803, 9.593], [1.277, 2.134, 9.952], [5.658, 7.973, 15.028], [6.706, 8.83, 6.279], [8.045, 3.649, 5.975], [4.359, 9.017, 11.357], [5.406, 2.27, 12.494], [3.29, 5.213, 5.937], [6.44, 6.087, 16.693], [0.146, 1.849, 12.311], [4.737, 6.665, 9.107], [4.123, 1.632, 11.728], [5.447, 4.039, 9.148], [8.054, 1.792, 12.463], [0.899, 9.314, 9.815], [1.117, 7.121, 6.988], [6.883, 2.713, 11.892], [1.428, 1.684, 5.394], [7.371, 4.934, 5.147], [9.78, 4.975, 8.24], [1.288, 2.618, 11.498], [6.162, 5.963, 5.636], [6.855, 2.518, 5.998], [9.676, 9.382, 6.542], [8.59, 4.231, 7.415], [10.389, 1.69, 5.962], [5.986, 7.743, 9.192], [3.717, 4.89, 7.468], [0.492, 8.458, 6.297], [5.728, 7.238, 13.544], [9.507, 5.149, 9.847], [5.571, 2.447, 9.352], [6.409, 7.723, 16.532], [3.852, 9.597, 23.683], [3.668, 4.525, 18.42], [5.552, 4.012, 18.233], [8.59, 4.578, 15.173], [2.103, 3.197, 23.253], [2.104, 8.446, 23.25], [2.059, 1.64, 16.278], [7.355, 7.156, 23.619], [3.757, 3.134, 19.85], [3.852, 5.782, 22.152], [5.603, 8.445, 23.251], [0.771, 8.322, 18.74], [7.413, 3.306, 19.829], [5.578, 1.1, 17.762], [2.438, 3.068, 17.698], [0.357, 0.532, 22.152], [3.779, 8.589, 19.704], [0.444, 2.457, 15.581], [0.351, 4.347, 23.676], [5.602, 9.912, 21.863], [2.041, 1.966, 19.51], [5.664, 2.288, 19.628], [5.352, 9.68, 19.395], [9.08, 2.637, 16.158], [7.399, 4.944, 18.402], [8.863, 3.714, 17.864], [0.354, 7.158, 23.619], [3.854, 1.907, 23.625], [2.104, 4.661, 21.861], [10.345, 10.052, 18.3], [1.199, 8.638, 15.002], [9.106, 9.916, 21.859], [2.105, 1.934, 21.671], [9.106, 7.187, 21.665], [9.103, 3.195, 23.246], [0.354, 9.599, 23.677], [9.29, 2.409, 19.536], [7.35, 4.345, 23.672], [5.6, 1.933, 21.665], [7.354, 1.906, 23.616], [9.365, 7.243, 19.519], [2.266, 7.322, 19.656], [5.603, 7.184, 21.667], [4.032, 2.039, 15.717], [5.602, 3.196, 23.246], [9.103, 4.664, 21.858], [9.109, 1.936, 21.663], [0.353, 5.781, 22.151], [2.106, 7.183, 21.667], [7.354, 0.529, 22.15], [9.333, 1.31, 17.826], [3.853, 4.348, 23.678], [10.483, 9.71, 16.233], [7.352, 5.781, 22.15], [3.853, 0.53, 22.156], [10.773, 0.688, 20.012], [2.395, 10.407, 15.097], [8.789, 9.061, 19.001], [3.637, 5.794, 19.968], [4.092, 0.667, 19.938], [2.106, 9.91, 21.859], [9.105, 8.448, 23.247], [6.88, 0.56, 19.988], [3.853, 7.156, 23.622], [0.354, 1.906, 23.622], [5.601, 4.662, 21.856], [3.088, 7.878, 15.592], [7.354, 9.597, 23.676], [1.769, 0.609, 17.921], [0.536, 3.231, 19.643], [7.597, 6.102, 19.954], [0.476, 6.166, 20.092], [5.767, 0.185, 15.05], [6.546, 2.997, 15.842], [2.468, 6.258, 17.826], [3.577, 4.976, 15.94], [9.71, 6.066, 12.173], [9.297, 6.427, 15.803], [7.906, 8.179, 16.173], [9.314, 10.125, 13.014], [5.196, 5.745, 13.697], [8.668, 9.76, 15.08], [10.05, 8.21, 12.389], [9.74, 7.943, 14.44], [4.16, 9.538, 14.627], [7.168, 7.341, 12.872], [8.977, 6.278, 17.806], [0.978, 6.417, 15.523], [2.598, 6.276, 16.133], [8.161, 1.143, 15.354], [6.559, 4.716, 14.767], [5.599, 1.562, 16.092], [1.443, 8.625, 13.096], [7.746, 6.032, 11.358]]}, "run_times": ["melt and quench of 2 cells with the learned potential PET-MAD, 64 runs (166 atoms): 2,128 to 5,548 s each on 4 vCPUs (AMD EPYC, Intel Xeon).", "r²SCAN relaxation, 127 runs (166 atoms): 118 to 1,987 s each on 16 vCPUs (AMD EPYC, Intel Xeon).", "HSE06 single point, 4 runs (166 atoms): 522 to 996 s each on 16 vCPUs (AMD EPYC, Intel Xeon)."]}